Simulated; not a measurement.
{"formula": "Sr6SbAs2I3", "space_group": "C2/m", "property": "Mössbauer parameters", "of": {"nucleus": "121Sb"}, "method": {"name": "r²SCAN+rVV10", "program": "dft", "known_error": "In our tests its isomer shifts missed 16 measured ones by 0.5 mm/s on average, and its quadrupole couplings missed 83 measured ones of various elements, three of them Sb's, by 10% in the median."}, "notes": ["The parameters are for atoms at rest. Velocities are for the γ ray of 37.13 keV. The coupling is eQVzz, for the ground level's tabulated quadrupole moment Q of −543 mb (Stone, IAEA, INDC(NDS)-0833, 2021).", "The isomer shift is against InSb, from the density at the nucleus by a straight line that is fitted to the measured shifts of 16 sites. In our tests that line put InSb itself at +0.47 mm/s, and not at zero. How well it ranks similar crystals hasn't been tested.", "Spin–orbit coupling is left out, which can move the gradients at and beside Sb and I. In our tests it moved some heavy elements' by next to nothing, and Bi's in Bi₂Se₃ by over half.", "The remaining notes are on the crystal's structure and ground state.", "The gap in r²SCAN+rVV10 is typically 20 to 30% too narrow, by our tests.", "With spin–orbit coupling a gap in r²SCAN+rVV10 is usually too narrow, so it needn't be nearer the real one than the gap without."], "structure": {"cell": {"a": 8.087, "b": 14.005, "c": 8.236, "beta": 109.11}, "sites": [["Sr", "4i", 0.2782, 0, 0.7963], ["Sr", "8j", 0.2411, 0.1731, 0.2039], ["Sb", "2a", 0, 0, 0], ["As", "4g", 0, 0.3333, 0], ["I", "2d", 0, 0.5, 0.5], ["I", "4h", 0, 0.1653, 0.5]], "relaxed_in": "r²SCAN+rVV10", "starting_structure": "a calculated one from the Alexandria database"}, "values": {"sites": {"Sb": {"isomer_shift_mm_per_s": 1.55, "quadrupole_coupling_mm_per_s": -2.25, "Vzz_1e21_V_per_m2": 5.14, "asymmetry": 0.01, "Vzz_axis": "at 60° to its shortest bond (to Sr)"}}}, "ground_state": {"method": "r²SCAN+rVV10", "program": "dft", "energy_above_hull_meV_per_atom": 7, "magnetic_order": "none"}, "notes_on_the_results": {"notes": ["By Löwdin's projections, Sb's valence shell holds 1.45 s and 4.13 p electrons, of which the p orbital along the axis of Vzz holds 1.39 electrons, and the two across it 1.37 each on average. These counts move charge from anions to cations, so they compare only between sites with like neighbours, and to about 0.03 electron. In our tests an imbalance of under 0.2 electron followed the gradient poorly. In a few test crystals an s electron was worth about −19 mm/s of shift, and a p electron +1."]}, "run_times": {"this_property": ["r²SCAN+rVV10 single point with electric field gradients (12 atoms, 100 k-points): 21 s on 16 vCPUs (Intel Xeon).", "r²SCAN+rVV10 single point (12 atoms, 100 k-points): 17 s on 16 vCPUs (AMD EPYC).", "Together these used 10 vCPU-minutes."]}}